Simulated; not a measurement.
{"formula": "ScTiB3", "space_group": "Cmcm", "property": "relaxed structure and formation energy", "method": {"name": "r²SCAN", "program": "dft", "known_error": "On alloys and other crystals with few anions or none in our tests, it missed measured formation enthalpies by 0.05 eV per atom and volumes by 1.5% on average. Its competing phases and elements may have used any of our builds. Put on one zero, their energies agreed within 0.13 meV per atom in nine of ten, but about one magnetic run in fifty ended in another state."}, "notes": ["A learned potential took the relaxation's first steps, and DFT finished it. No distortion of lower symmetry was looked for, except any that an order of spins or orbitals brings, so the crystal may be unstable against one.", "The hull is built from a list of measured and predicted phases of these elements, in the same method. Most of those were relaxed by a learned potential and then loosely by DFT, which in a few left the potential's cell as it was.", "In our tests the cohesive energies of 22 transition metals missed by 0.4 eV per atom on average, and a compound carries its elements' errors in proportion.", "The states at the Fermi level are averaged over about 0.1 eV.", "A label such as B1 counts that element's sites, in the structure's order.", "The formation energy is relative to hcp Sc (ferromagnetic in r²SCAN, unlike the real metal; the moments lower that metal by about 40 meV per Sc atom), ω-Ti (lower in r²SCAN than its usual form) and α-rhombohedral B.", "Our list of phases has no other structure of this formula, so none was compared."], "structure": {"cell": {"a": 3.42, "b": 19.315, "c": 3.102}, "sites": [["Sc", "4c", 0, 0.0717, 0.25], ["Ti", "4c", 0, 0.796, 0.25], ["B", "4c", 0, 0.3813, 0.25], ["B", "4c", 0, 0.477, 0.25], ["B", "4c", 0, 0.6682, 0.25]], "relaxed_in": "r²SCAN", "before_relaxation": {"source": "a calculated one from the Alexandria database", "space_group": "Cmcm", "cell": {"a": 3.427, "b": 19.318, "c": 3.108}, "sites": [["Sc", "4c", 0, 0.0714, 0.25], ["Ti", "4c", 0, 0.7961, 0.25], ["B", "4c", 0, 0.3814, 0.25], ["B", "4c", 0, 0.4769, 0.25], ["B", "4c", 0, 0.6681, 0.25]]}}, "values": {"formation_energy_eV_per_atom": -0.87, "energy_above_hull_meV_per_atom": 70, "cohesive_energy_eV_per_atom": 6.33, "band_gap_eV": 0.0, "states_at_fermi_level_per_eV_per_atom": 0.35, "unenhanced_sommerfeld_coefficient_mJ_per_K2_per_mol_of_atoms": 0.82, "density_g_per_cm3": 4.06, "volume_Å3_per_atom": 10.25, "magnetic_order": "none", "dimensions_of_bonding": 3, "is_polar": false, "nearest_neighbours_Å": {"B–B": 1.79, "Ti–B": 2.38, "Sc–B": 2.48}, "neighbours": {"Sc": "12 B at 2.48 to 2.53 Å, 2 Ti at 2.99 Å and 6 Sc (2 at 3.10, 2 at 3.17 and 2 at 3.42 Å)", "Ti": "7 B (2 at 2.38, 4 at 2.41 and 1 at 2.47 Å), 8 Ti (4 at 2.91, 2 at 3.10 and 2 at 3.42 Å) and 2 Sc at 2.99 Å", "B1": "3 B (2 at 1.82 and 1 at 1.85 Å), 2 Ti at 2.38 Å and 4 Sc at 2.48 Å", "B2": "3 B (2 at 1.79 and 1 at 1.85 Å) and 6 Sc (4 at 2.49 and 2 at 2.50 Å)", "B3": "2 B at 1.82 Å (117° apart), 5 Ti (4 at 2.41 and 1 at 2.47 Å) and 2 Sc at 2.53 Å"}, "lowest_mixture_of_other_formulas": [{"formula": "TiB2", "space_group": "P6/mmm", "share_of_atoms": 0.6, "formation_energy_eV_per_atom": -1.115, "structure_is_from": "the Materials Project"}, {"formula": "ScB2", "space_group": "P6/mmm", "share_of_atoms": 0.3, "formation_energy_eV_per_atom": -0.903, "structure_is_from": "the Materials Project"}, {"formula": "Sc", "share_of_atoms": 0.1}], "energy_above_that_mixture_meV_per_atom": 70}, "notes_on_the_results": {"notes": ["No lower state came from starting with parallel or opposed spins."]}, "run_times": {"relaxation_and_ground_state": ["The learned potential PET-MAD, first guess at the structure, which DFT may not use (10 atoms): 15 s on 4 vCPUs (Intel Xeon).", "r²SCAN single point, 8 runs (10 atoms): from 9 s (320 k-points, light settings) to 33 s (320 k-points, spin-polarised, light settings) on 4 vCPUs, summing to 2.5 min.", "r²SCAN single point, 4 runs (20 atoms, spin-polarised, light settings): from 8 s (160 k-points) to 18 s (200 k-points) on 16 vCPUs, summing to 50 s.", "r²SCAN relaxation (10 atoms, 336 k-points, 6 steps): 10 s on 16 vCPUs (AMD EPYC).", "r²SCAN single point with band energies (10 atoms, 440 k-points, bands at 387 k-points): 11 s on 16 vCPUs (AMD EPYC).", "Together these used 30 vCPU-minutes."]}}